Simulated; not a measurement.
{"formula": "LaScSi4", "space_group": "Pbam", "property": "plasma frequency and Fermi velocity", "method": {"name": "r²SCAN", "program": "The DFT code and BoltzTraP2 26.3.1", "known_error": "In our tests on 28 metals, its plasma frequencies missed the measured ones by 13% in the median and were mostly too high, most of all in the magnets Fe and FeSn, at 1.7 and 2.6 times the measured."}, "notes": ["BoltzTraP2 interpolated the bands from 3749 irreducible k-points. The sums over the Fermi surface are at 300 K, without spin–orbit coupling. The plasma frequency is Drude's, unscreened. All electrons are taken to have one mean free path λ, which isn't calculated. Correlations that make electrons heavier are left out."], "values": {"plasma_frequency_eV": 2.88, "rms_fermi_velocity_1e5_m_per_s": 4.13, "resistivity_times_mean_free_path_1e-16_ohm_m2": 26.7, "lowest_plasma_frequency_eV": 2.29, "highest_plasma_frequency_eV": 3.23, "resistivity_times_mean_free_path_along_best_axis_1e-16_ohm_m2": 22.8, "resistivity_times_mean_free_path_along_worst_axis_1e-16_ohm_m2": 36.9}, "structure": {"cell": {"a": 7.7, "b": 15.23, "c": 4}, "sites": [["La", "4g", 0.124, 0.1523, 0], ["Sc", "4g", 0.1301, 0.4125, 0], ["Si", "4h", 0.0245, 0.6926, 0.5], ["Si", "4h", 0.1234, 0.9543, 0.5], ["Si", "4h", 0.1268, 0.5462, 0.5], ["Si", "4h", 0.2191, 0.8061, 0.5]], "relaxed_in": "r²SCAN", "starting_structure": "a calculated one from the Alexandria database"}, "ground_state": {"method": "r²SCAN", "program": "dft", "energy_above_hull_meV_per_atom": 87, "magnetic_order": "none"}, "notes_on_the_results": {"notes": ["The plasma frequency is 3.23 eV along b, 3.04 along a and 2.29 along c, with a root mean square of 2.88. On their own k-mesh, these sums have 0.36 states per eV and atom at the Fermi level.", "The resistivity times λ is 22.8 × 10⁻¹⁶ Ω m² along b, 24.0 along a and 36.9 along c, with a harmonic mean of 26.7."]}, "run_times": {"this_property": ["r²SCAN single point with band energies, 14 runs (24 atoms, 96 k-points): from 18 s (bands at 216 k-points) to 2.3 min (bands at 1,249 k-points) on 16 vCPUs, summing to 16 min.", "BoltzTraP2, band interpolation and Boltzmann transport, 5 runs (24 atoms, 8 bands): from 2 s (42 irreducible k-points) to 11 s (1,440 irreducible k-points) on 4 vCPUs (AMD EPYC), summing to 21 s.", "BoltzTraP2, band interpolation and Boltzmann transport (24 atoms, 8 bands, 3,749 irreducible k-points): 47 s on 32 vCPUs (AMD EPYC).", "Together these used 4.6 vCPU-hours."]}}